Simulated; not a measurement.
{"formula": "Sr2Cu2SeSF2", "space_group": "P4mm", "property": "Pockels effect", "method": {"name": "r²SCAN perturbation theory for χ⁽²⁾, the Raman tensors, the Born charges and the vibrations at Γ, in a clamped cell at 0 K and at low optical frequency", "program": "The DFT code, with our own scripts for combining those by Veithen, Gonze and Ghosez's formula", "known_error": "In our tests on ten bulk crystals with gaps over 1.5 eV in r²SCAN, a main entry was typically 16% from the measured one and 0.6 to 1.3 times it, but three or four times off against films of AlN and GaN, and other entries were rougher."}, "notes": ["r is in Voigt's notation, with x, y and z along a, b and c. Symmetry gives the entries that aren't listed, and all change sign in the inverted crystal.", "Each largest value is over all polarisations of the light and directions of the field. The field's sense, which isn't given, is the one that makes r positive, and its parts' signs follow that.", "A field E changes the refractive index n by −n³rE/2.", "Copper's filled 3d levels lie too high in r²SCAN, which often makes the gap far too narrow, so the electrons' response may be several times too large.", "The remaining notes are on the crystal's structure and ground state.", "r²SCAN puts Cu's and Ag's filled d levels too high, so such a compound's gap is typically 0.6 to 1.1 eV too narrow, and can close."], "structure": {"cell": {"a": 3.991, "c": 8.773}, "sites": [["Sr", "1a", 0, 0, 0], ["Sr", "1b", 0.5, 0.5, 0.3293], ["Cu", "2c", 0.5, 0, 0.6815], ["Se", "1a", 0, 0, 0.5036], ["S", "1b", 0.5, 0.5, 0.8316], ["F", "2c", 0.5, 0, 0.164]], "relaxed_in": "r²SCAN", "starting_structure": "a calculated one from the Open Quantum Materials Database"}, "values": {"largest_r_pm_per_V": 0.79, "largest_n3r_pm_per_V": 8.4, "largest_n3r_over_the_permittivity_along_the_field_pm_per_V": 0.64, "of_the_largest_r": {"light_polarised": "at θ = 45° from z, at any φ", "field": "at θ = 89° from z and at the light's φ", "electrons_part_pm_per_V": 0.0, "ions_part_pm_per_V": 0.8, "clamped_permittivity_along_the_field": 13.0, "vibrations_that_give_most": [{"frequency_cm-1": 56, "part_pm_per_V": 0.36, "kinetic_energy": "78% on Cu and 10% on Se"}, {"frequency_cm-1": 206, "part_pm_per_V": 0.35, "kinetic_energy": "73% on S and 14% on Cu"}, {"frequency_cm-1": 108, "part_pm_per_V": 0.27, "kinetic_energy": "70% on Sr, 16% on Se and 11% on Cu"}]}, "r_pm_per_V": {"r51": 0.79, "r33": 0.25, "r13": -0.23}, "electrons_parts_pm_per_V": {"r51": 0.0, "r33": -0.17, "r13": 0.0}, "ions_parts_pm_per_V": {"r51": 0.8, "r33": 0.42, "r13": -0.23}, "refractive_indices_for_light_polarised": {"across c": 2.374, "along c": 2.012}}, "ground_state": {"method": "r²SCAN", "program": "dft", "energy_above_hull_meV_per_atom": 2, "magnetic_order": "none"}, "notes_on_the_results": {"notes": ["The electrons' response keeps r²SCAN's own gap, which is about 1.9 eV on its k-mesh, though a mesh can miss the band edges. The cell is clamped, as above its acoustic resonances, so the part that a piezoelectric strain adds is left out.", "The product n³r is largest for about the same light and field as r.", "The ratio of n³r to the clamped permittivity along the field is largest for about the same light and field as r."]}, "run_times": {"this_property": ["r²SCAN DFPT Raman tensors and χ⁽²⁾ with their ground state (8 atoms, 108 k-points, 500-point k-mesh for the density and further k-points of its own for the field's response): 4.5 min on 16 vCPUs (Intel Xeon).", "r²SCAN DFPT Γ-point phonons, permittivity and Born charges with their ground state (8 atoms, 100 k-points, further k-points of its own for the field's response): 32 s on 16 vCPUs (AMD EPYC).", "Together these used 80 vCPU-minutes."]}}